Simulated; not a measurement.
{"formula": "Au(O2)F", "space_group": "C222_1", "property": "effective masses", "method": {"name": "r²SCAN+rVV10 without spin–orbit coupling or phonons, as the bare bands' conductivity masses, averaged over each edge's carriers at 300 K", "program": "The DFT code and BoltzTraP2 26.3.1", "known_error": "We have no test on the edges of a gap that may lie between d levels, whose masses depend strongly on the functional."}, "notes": ["The layers lie in the ac plane.", "A carrier's mass is the harmonic mean over directions.", "The distance to the next band is the least at one k-point, among the states within 0.1 eV of the edge.", "Spin–orbit coupling on its heavy atoms can change the masses markedly.", "Coordinates of k are in the reciprocal axes of the conventional cell."], "caution": "Some of these results are doubtful; see the notes after them.", "structure": {"cell": {"a": 6.755, "b": 7.64, "c": 4.171}, "sites": [["Au", "4a", 0.2246, 0, 0], ["O", "8c", 0.0952, 0.3643, 0.7847], ["F", "4b", 0, 0.1277, 0.25]], "relaxed_in": "r²SCAN+rVV10", "starting_structure": "a calculated one from the Alexandria database"}, "values": {"electron_mass_mₑ": 1.1, "electron_masses_by_direction_mₑ": {"along a": 0.93, "along c": 0.99, "along b": 1.6}, "electron_mass_within_layers_mₑ": 0.96, "electron_density_of_states_mass_mₑ": 1.6, "effective_density_of_conduction_states_at_300_K_per_cm3": 5.1e+19, "conduction_bottom_at": "near k = (0.2, 0, 0)", "distance_to_the_next_conduction_band_eV": 0.23, "hole_mass_mₑ": 2.0, "hole_masses_by_direction_mₑ": {"along b": 1.2, "along a": 2.9, "along c": 3.0}, "hole_mass_within_layers_mₑ": 3.0, "hole_density_of_states_mass_mₑ": 2.1, "effective_density_of_valence_states_at_300_K_per_cm3": 7.6e+19, "valence_top_at": "zone-boundary point k = (0, 1, 0)", "distance_to_the_next_valence_band_eV": 0.39}, "ground_state": {"method": "r²SCAN+rVV10", "program": "dft", "energy_above_hull_meV_per_atom": 145, "magnetic_order": "none"}, "notes_on_the_results": {"notes": ["The gap of these bands, 1.01 eV, is well under HSE06's with spin–orbit coupling, 1.80, so their edges may be other states than the real ones, or have other shapes.", "The remaining notes are on the crystal's structure and ground state.", "In our tests on compounds of Rh, Ir, Pd, Pt or Au with oxygen or a halogen, so narrow a gap in r²SCAN+rVV10 was typically 45 to 65% narrower than HSE06's, which may itself be too wide."]}, "run_times": {"this_property": ["r²SCAN+rVV10 single point with band energies, 2 runs (8 atoms, 90 k-points): 11 s (bands at 1 k-point) and 20 s (bands at 96 k-points) on 4 vCPUs (Intel Xeon).", "r²SCAN+rVV10 single point with band energies, 4 runs (8 atoms, 90 k-points): from 7 s to 20 s (both of those: bands at 320 k-points) on 16 vCPUs, summing to 46 s.", "BoltzTraP2, band interpolation and Boltzmann transport (8 atoms, 4 bands, 563 irreducible k-points): 10 s on 4 vCPUs (AMD EPYC).", "Together these used 15 vCPU-minutes."]}}